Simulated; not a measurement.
{"formula": "Ba3TiNb2O9", "space_group": "P-3m1", "property": "electric field gradients and quadrupole couplings", "method": {"name": "r²SCAN+U (U = 1.4 eV on Ti)", "program": "dft", "known_error": "In our tests on 74 crystals, none a known magnet or with a U, 83 quadrupole couplings lay typically 10% from the measured ones, but small ones can be far off, and in four salts with nearly degenerate d orbitals Fe's Mössbauer splittings were mostly 1.6 to 3 times too large."}, "notes": ["The gradients are those of the magnetic state, whose order, uneven filling of the orbitals or slight distortion can give a site a gradient or an asymmetry that the structure's symmetry forbids.", "The remaining notes are on the crystal's structure and ground state.", "r²SCAN+U can choose the wrong magnetic order, or give one to a crystal that really has none."], "caution": "Some of these results are doubtful; see the notes after them.", "values": {"sites": null}, "structure": {"cell": {"a": 5.754, "c": 7.051}, "sites": [["Ba", "1a", 0, 0, 0], ["Ba", "2d", "1/3", "2/3", 0.3358], ["Ti", "1b", 0, 0, 0.5], ["Nb", "2d", "1/3", "2/3", 0.8284], ["O", "3e", 0.5, 0, 0], ["O", "6i", 0.1664, 0.8336, 0.6663]], "relaxed_in": "r²SCAN+U (U = 1.4 eV on Ti)", "starting_structure": "a calculated one from the Alexandria database"}, "ground_state": {"method": "r²SCAN+U", "program": "dft", "energy_above_hull_meV_per_atom": 0, "magnetic_order": "antiferromagnetic", "kind_of_order_is_decided_in_this_method": false}, "notes_on_the_results": {"notes": ["The gradients are for atoms at rest. Vzz is the tensor's principal value of largest size, in 10²¹ V/m², and η its asymmetry. C_Q is the size of eQVzz/h, for ⁹³Nb, which has spin 9/2 and Q = −320 mb (Stone, IAEA, INDC(NDS)-0833, 2021). A site's number counts its element's sites in the structure's order. None is given as a value, since a gradient at Nb didn't settle.", "The gradient at Nb didn't settle, since its Vzz of about +0.12 changes by 0.21 on a coarser mesh of k-points.", "Vzz at other sites: Ba1 −1.03, Ba2 +0.58, Ti −0.17 (with η = 0.97, so of unsure sign), O1 +1.13 to +1.17, O2 +1.19 to +1.28. Vzz at Ti is unsure, since it changes much with the k-points.", "At another element's site that isn't called unsure, a coarser mesh of k-points may change the gradient by up to a quarter, or by 0.04 × 10²¹ V/m² where it is small.", "The remaining notes are on the crystal's structure and ground state.", "The magnetic order is undecided, since the lowest states are too close to rank with confidence.", "The electrons with a U may settle in several states, and this is the lowest that a search found in this cell.", "The ground state's Fermi level lies about 0.8 eV above a gap of about 2.7 eV, with 4 electrons between them for every 30 atoms.", "The crystal comes out as a metal with its U, which suits insulators: a U favours moments, and an order of charges or orbitals that would open a gap can be missed."]}, "run_times": {"this_property": ["r²SCAN+U single point with electric field gradients, 2 runs (30 atoms, spin-polarised): 80 s (120 k-points) and 3.0 min (252 k-points) on 16 vCPUs (AMD EPYC)."]}}